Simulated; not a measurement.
{"formula": "CuI", "space_group": "F-43m", "property": "the elastic constants, and the bulk, shear and Young's moduli", "method": {"name": "small strains, starting from the crystal as relaxed in vdW-DF-cx", "program": "VASP 6.6.1", "run_in": "vdW-DF-cx", "as_run": ["VASP strained the relaxed crystal, in vdW-DF-cx."], "in_general": "The cell is strained slightly along each independent direction, its atoms are relaxed, and the elastic constants are read from the stresses, in the ground state's own method and magnetic order. The moduli are Hill's means for a dense polycrystal at 0 K. They say how a perfect crystal gives at first, and nothing of when it yields or breaks. Our DFT code, VASP or ABINIT gives the forces and stresses, and our own scripts fit the constants to them. Outside our DFT code they also relax the atoms, and they correct VASP's stress for its cutoff."}, "notes": ["VASP strained the relaxed crystal, in vdW-DF-cx."], "structure": {"cell": {"a": 5.982}, "sites": [["Cu", "4a", 0, 0, 0], ["I", "4c", 0.25, 0.25, 0.25]], "relaxed_in": "vdW-DF-cx", "starting_structure": "a measured one from the Crystallography Open Database"}, "values": {"bulk_modulus_in_GPa": 46, "shear_modulus_in_GPa": 15, "Young's_modulus_in_GPa": 39}, "notes_on_the_results": {"notes": ["Elastic constants in GPa (atoms relaxed under strains of about 1%): C₁₁ = 56.9, C₁₂ = 40.4, C₄₄ = 21.3.", "A polycrystal, by Hill's mean: bulk modulus 45.9 GPa, shear modulus 14.6 GPa, Young's modulus 39.5 GPa, Poisson's ratio 0.36."]}, "run_times": {"this_calculation": ["The learned potential PET-OMat, finite-difference Hessian to precondition DFT's relaxation, 2 runs (2 atoms): 8 s each on 4 vCPUs (AMD EPYC).", "VASP, vdW-DF-cx relaxation in a fixed cell for the elastic constants, 2 runs (2 atoms, 7×7×7 k-mesh, 2 steps): 26 to 31 s each on 16 vCPUs (AMD EPYC).", "Together these used 16 vCPU-minutes."]}}